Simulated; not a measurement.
{"formula": "Sc3CoRh2", "space_group": "P-3m1", "property": "plasma frequency and Fermi velocity", "method": {"name": "r²SCAN", "program": "The DFT code and BoltzTraP2 26.3.1", "known_error": "In our tests on 28 metals, its plasma frequencies missed the measured ones by 13% in the median and were mostly too high, most of all in the magnets Fe and FeSn, at 1.7 and 2.6 times the measured."}, "notes": ["BoltzTraP2 interpolated the bands from 8106 irreducible k-points. The sums over the Fermi surface are at 300 K, without spin–orbit coupling, averaged over magnetic domains. The plasma frequency is Drude's, unscreened. All electrons are taken to have one mean free path λ, which isn't calculated. Correlations that make electrons heavier are left out.", "These are the figures of the magnetic order that is given, and can change much with that order.", "The remaining notes are on the crystal's structure and ground state.", "r²SCAN puts the magnetic metals Cr, Fe and Co too low in energy beside many of their compounds, so one that has been made can seem unstable, most of all where that element is among its competing phases.", "r²SCAN can give a metal moments that are too large, or that the real one lacks, and can choose the wrong order."], "caution": "The crystal's structure or ground state is in some doubt; see the notes after the results.", "values": {"plasma_frequency_eV": 3.71, "rms_fermi_velocity_1e5_m_per_s": 5.62, "resistivity_times_mean_free_path_1e-16_ohm_m2": 20.9, "lowest_plasma_frequency_eV": 3.53, "highest_plasma_frequency_eV": 3.8, "resistivity_times_mean_free_path_along_best_axis_1e-16_ohm_m2": 20.2, "resistivity_times_mean_free_path_along_worst_axis_1e-16_ohm_m2": 22.6}, "structure": {"cell": {"a": 4.514, "c": 11.076}, "sites": [["Sc", "2c", 0, 0, 0.2474], ["Sc", "2d", "1/3", "2/3", 0.0825], ["Sc", "2d", "1/3", "2/3", 0.5854], ["Co", "2d", "1/3", "2/3", 0.833], ["Rh", "1a", 0, 0, 0], ["Rh", "1b", 0, 0, 0.5], ["Rh", "2d", "1/3", "2/3", 0.3324]], "relaxed_in": "r²SCAN", "starting_structure": "a calculated one from the Alexandria database"}, "ground_state": {"method": "r²SCAN", "program": "dft", "energy_above_hull_meV_per_atom": 7, "magnetic_order": "antiferromagnetic"}, "notes_on_the_results": {"notes": ["The plasma frequency is 3.80 eV in the ab plane and 3.53 along c, with a root mean square of 3.71. On their own k-mesh, these sums have 0.27 states per eV and atom at the Fermi level.", "The resistivity times λ is 20.2 × 10⁻¹⁶ Ω m² in the ab plane and 22.6 along c, with a harmonic mean of 20.9.", "The remaining notes are on the crystal's structure and ground state.", "Another structure of this formula, one from Alexandria in space group P4/mmm, lies 7 meV per atom below the crystal."]}, "run_times": {"this_property": ["r²SCAN single point with band energies, 56 runs (24 atoms, 240 k-points, spin-polarised): from 70 s (bands at 290 k-points) to 6.0 min (bands at 289 k-points) on 16 vCPUs, summing to 2.2 h.", "BoltzTraP2, band interpolation and Boltzmann transport, 5 runs (24 atoms, 14 bands): from 4 s (59 irreducible k-points) to 47 s (2,870 irreducible k-points) on 4 vCPUs, summing to 78 s.", "BoltzTraP2, band interpolation and Boltzmann transport (24 atoms, 14 bands, 8,106 irreducible k-points): 3.1 min on 32 vCPUs (AMD EPYC).", "Together these used 36 vCPU-hours."]}}